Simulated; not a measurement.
{"formula": "Sr2YAlTe5", "space_group": "Cmc2_1", "property": "point defect", "of": {"defect": "Y on Sr's site", "site": ["Sr", "4a", 0, 0.1237, 0.3566]}, "method": {"name": "HSE06 supercell at one k-point, with the atoms held where r²SCAN+rVV10 left them after a search in PBEsol, and corrected for its size", "program": "VASP 6.6.1, with our DFT code for the band gap and the permittivities, and pydefect 0.10.1 for the correction"}, "notes": ["Charges from +1 to −1 were calculated, in a supercell of 54 atoms whose images lie 11.9 Å apart. There, at one mean-value k-point, away from Γ, VASP relaxed eleven defect structures with PBEsol, and then, with r²SCAN+rVV10, the best at each charge that the defect held. A relaxation stops, often at its first step in the second functional, once it is predicted to gain under 4 meV more in the first or 8 meV in the second, and that gain is counted. One that runs out of steps may have up to 50 meV left. The size correction (after Kumagai and Oba) uses a static permittivity of 13.4 to 14.5 by axis. Of two sites it is on the one that is lowest at a charge of +1, by 0.02 eV in PBEsol. Its other charges were started only there, and on another site its levels may differ.", "Only the nearest neighbours are listed, so longer bonds may be left out.", "A shallow level's depth isn't the hybrid's own, since the model takes its mass and permittivity from the study in r²SCAN.", "The remaining notes are on the crystal's structure and ground state.", "The gap in r²SCAN+rVV10 is typically 20 to 30% too narrow, by our tests.", "With spin–orbit coupling a gap in r²SCAN+rVV10 is usually too narrow, so it needn't be nearer the real one than the gap without."], "caution": "Some of these results are doubtful; see the notes after them.", "structure": {"cell": {"a": 4.361, "b": 19.802, "c": 13.788}, "sites": [["Sr", "4a", 0, 0.1196, 0], ["Sr", "4a", 0, 0.1237, 0.3566], ["Y", "4a", 0, 0.2044, 0.6563], ["Al", "4a", 0, 0.4393, 0.255], ["Te", "4a", 0, 0.0429, 0.6451], ["Te", "4a", 0, 0.2945, 0.0046], ["Te", "4a", 0, 0.3124, 0.3172], ["Te", "4a", 0, 0.3554, 0.6767], ["Te", "4a", 0, 0.5014, 0.4177]], "relaxed_in": "r²SCAN+rVV10", "starting_structure": "a calculated one from the Alexandria database"}, "values": {"host_band_gap_eV": 1.76, "stable_charges": [1, 0], "further_charges_may_be_stable": true, "transition_levels": [{"charges": "+1/0", "above_valence_band_eV": 1.73, "below_conduction_band_eV": 0.03, "kind": "shallow donor"}]}, "ground_state": {"method": "r²SCAN+rVV10", "program": "our DFT code", "energy_above_hull_meV_per_atom": 9, "magnetic_order": "none"}, "notes_on_the_results": {"notes": ["VASP then ran HSE06 on two of the defect's structures and on the perfect cell, with the atoms held. Those are the states that were stable in r²SCAN or might become so, and the hybrid hasn't tested any other charge. The valence-band top is the perfect cell's highest level, moved by r²SCAN's step from its k-point to the true top, and the gap of 1.8 eV is HSE06's by our DFT code. These values leave out spin–orbit coupling, which narrows the ground state's gap by 0.24 eV.", "As the Fermi level rises through the gap, the defect's charge goes from +1 to 0. (+1/0) is shallow: no deeper state of its electron was found, and a hydrogen-like model with a calculated band mass of 0.43 free-electron masses binds it by roughly 0.03 eV. No negative state was found to be stable in the gap.", "Counting from the valence-band top, the study from r²SCAN+rVV10's energies, in the same gap, has (+1/0) shallow, about 0.03 eV from the conduction-band bottom by a hydrogen-like model.", "At a charge of +1, it has 7 Te at 3.16 to 3.72 Å, where Sr had 7 Te at 3.33 to 3.77 Å.", "In HSE06 some of the charge is in a band at a charge of 0, so that state is left out.", "At a charge of −1 the extra electrons spread widely from each of the search's usual starting structures that settled in PBEsol, whose conduction band lies too low. So four distorted starting structures were relaxed again at a k-point where that band lies 0.66 eV higher. None gave a settled structure with those electrons localised in the gap. A DX centre isn't ruled out.", "These further numbers aren't settled. A state at a charge of 0 isn't counted, since some of the charge is in a band. If it is counted, then by HSE06's own states, at +1 and 0, (+1/0) lies 0.02 eV below the conduction-band bottom. The energy of so spread an electron depends on the cell. At its one k-point, the perfect crystal's lowest empty level lies 0.24 eV above the conduction-band bottom, and the electron gains up to 0.07 eV by exchange with itself."], "on_the_method": {"known_error": "This sort of defect wasn't checked systematically, but donors' levels deeper than 0.1 eV were 0.3 eV from measured ones on average, and anion vacancies' 0.5 eV."}}, "run_times": {"this_property": ["Our DFT code, r²SCAN single point, 2 runs (18 atoms): 27 s (20 k-points) and 69 s (80 k-points) on 4 vCPUs (AMD EPYC).", "Our DFT code, r²SCAN single point with band energies (18 atoms, 20 k-points, bands at 54 k-points): 29 s on 16 vCPUs (AMD EPYC).", "Our DFT code, r²SCAN single point with band energies, 3 runs (18 atoms): from 31 s (20 k-points, bands at 10 k-points) to 64 s (60 k-points, bands at 4 k-points) on 4 vCPUs, summing to 2.1 min.", "Our DFT code, HSE06 single point (18 atoms, 24 k-points): 4.6 min on 32 vCPUs (Intel Xeon).", "Our DFT code, r²SCAN DFPT Γ-point phonons, permittivity and Born charges with their ground state (18 atoms, 24 k-points, 162-point k-mesh for the density and further k-points of its own for the field's response): 4.7 min on 16 vCPUs (Intel Xeon).", "pydefect, finite-size charge corrections, 11 runs: 2 to 3 s each on 4 vCPUs (AMD EPYC), summing to 23 s.", "Its runs, timed or not, include those on the perfect crystal, and the semilocal search for the defect's structures."]}}